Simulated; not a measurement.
{"formula": "TlSrBr3", "space_group": "P2_1/m", "property": "relaxed structure and formation energy", "method": {"name": "r²SCAN+rVV10", "program": "our DFT code"}, "notes": ["A learned potential took the relaxation's first steps, and DFT finished it. No distortion of lower symmetry was looked for, except any that an order of spins or orbitals brings, so the crystal may be unstable against one.", "The values with spin–orbit coupling rest on a further run, with no atom moved. All the others leave it out. In our tests on six compounds, our DFT code and VASP differed by 0.01 eV per atom on average in the coupling's effect on the formation energy.", "The hull is built from a list of measured and predicted phases of these elements, in the same method. Most of those were relaxed by a learned potential and then loosely by DFT, which in a few left the potential's cell as it was.", "Without spin–orbit coupling, which lowers free atoms of Tl, Pb, Bi and Po, the cohesive energy is too high.", "A label such as Br1 counts that element's sites, in the structure's order.", "Without spin–orbit coupling, the gap in r²SCAN+rVV10 of a halide of Tl or Pb is typically about 10% too narrow.", "With spin–orbit coupling a gap in r²SCAN+rVV10 is usually too narrow, so it needn't be nearer the real one than the gap without."], "structure": {"cell": {"a": 9.145, "b": 4.493, "c": 8.845, "beta": 93.61}, "sites": [["Tl", "2e", 0.2106, 0.25, 0.3822], ["Sr", "2e", 0.3326, 0.25, 0.8424], ["Br", "2e", 0.0324, 0.25, 0.6975], ["Br", "2e", 0.6069, 0.25, 0.3716], ["Br", "2e", 0.6697, 0.25, 0.9189]], "relaxed_in": "r²SCAN+rVV10", "before_relaxation": {"source": "a calculated one from the Alexandria database", "space_group": "P2_1/m", "cell": {"a": 9.189, "b": 4.591, "c": 9.601, "beta": 96.09}, "sites": [["Tl", "2e", 0.2029, 0.25, 0.3976], ["Sr", "2e", 0.3428, 0.25, 0.8375], ["Br", "2e", 0.0364, 0.25, 0.6896], ["Br", "2e", 0.5969, 0.25, 0.3598], ["Br", "2e", 0.6756, 0.25, 0.9463]]}}, "values": {"formation_energy_eV_per_atom": -1.785, "energy_above_hull_meV_per_atom": 64, "cohesive_energy_eV_per_atom": 3.53, "band_gap_eV": 3.9, "gap_is_direct": false, "least_direct_gap_eV": 4.04, "density_g_per_cm3": 4.87, "volume_Å3_per_atom": 36.27, "magnetic_order": "none", "formation_energy_with_spin_orbit_eV_per_atom": -1.748, "band_gap_with_spin_orbit_eV": 3.7, "least_direct_gap_with_spin_orbit_eV": 3.82, "dimensions_of_bonding": 3, "is_polar": false, "nearest_neighbours_Å": {"Sr–Br": 2.96, "Tl–Br": 3.21}, "neighbours": {"Tl": "8 Br at 3.21 to 3.70 Å", "Sr": "6 Br at 2.96 to 3.11 Å [SrBr₆ octahedron, angles 84 to 105°]", "Br1": "1 Sr at 2.96 Å and 3 Tl (2 at 3.21 and 1 at 3.32 Å)", "Br2": "2 Sr at 3.01 Å (96° apart) and 3 Tl (2 at 3.48 and 1 at 3.63 Å)", "Br3": "3 Sr (2 at 3.08 and 1 at 3.11 Å) and 2 Tl at 3.70 Å"}, "lowest_mixture_of_other_formulas": [{"formula": "TlSr2Br5", "space_group": "P2_1/c", "share_of_atoms": 0.8, "formation_energy_eV_per_atom": -2.073, "structure_is_from": "the Materials Project"}, {"formula": "TlBr", "space_group": "Pm-3m", "share_of_atoms": 0.2, "formation_energy_eV_per_atom": -0.954, "structure_is_from": "the Materials Project"}], "energy_above_that_mixture_meV_per_atom": 64}, "notes_on_the_results": {"notes": ["Through its 8 Br, Tl shares faces with 2 Tl and 1 Sr, edges with 4 Tl and 3 Sr, and corners with 6 Sr. Through its 6 Br, Sr shares a face with 1 Tl, edges with 3 Tl and 4 Sr, and corners with 6 Tl.", "The formation energy is relative to hcp Tl, fcc Sr (ferromagnetic in r²SCAN+rVV10, unlike the real metal; the moments lower that metal by about 8 meV per Sr atom) and solid Br₂.", "Another structure of this formula, one built by analogy with a form of TlCaBr₃, in space group Cmcm, lies 33 meV per atom below the crystal. That structure has a formation energy of −1.819 eV per atom and 34.6 Å³ per atom, and is listed with 10 atoms in its primitive cell. On its own mesh of k-points, that structure's gap is 4.1 eV in r²SCAN+rVV10.", "No moments survive from a start with parallel spins.", "The band gap is indirect, from a point near k = (0, 0.28, 0.4) to the zone-boundary point k = (0, 0, 0.5). The least direct gap lies at the zone-boundary point k = (0, 0, 0.5). Here k is in the reciprocal axes of the conventional cell."], "on_the_method": {"known_error": "On compounds with a large volume per atom in our tests, it missed measured formation enthalpies by 0.06 eV per atom and volumes by 1.7% on average. Its competing phases and elements may have used any of our builds. Put on one zero, their energies agreed within 0.13 meV per atom in nine of ten, but about one magnetic run in fifty ended in another state."}}, "run_times": {"relaxation_and_ground_state": ["The learned potential PET-MAD, first guess at the structure, which DFT may not use (10 atoms): 13 s on 4 vCPUs (AMD EPYC).", "Our DFT code, r²SCAN+rVV10 single point, 2 runs (10 atoms, 24 k-points): 7 s and 16 s (spin-polarised) on 4 vCPUs (Intel Xeon).", "Our DFT code, r²SCAN+rVV10 relaxation, 2 runs (10 atoms): 8 s (108 k-points, 2 steps) and 12 s (24 k-points, 8 steps) on 16 vCPUs (Intel Xeon).", "Our DFT code, r²SCAN+rVV10 single point with band energies (10 atoms, 24 k-points, bands at 86 k-points): 21 s on 16 vCPUs (Intel Xeon).", "Our DFT code, r²SCAN+rVV10 single point with band energies, 3 runs (10 atoms, 24 k-points): from 13 s (bands at 32 k-points) to 16 s (bands at 15 k-points) on 4 vCPUs (Intel Xeon), summing to 42 s.", "Our DFT code, r²SCAN+rVV10+SOC single point with band energies, 2 runs (10 atoms, 24 k-points): 12 s (with a search for the band edges over many further k-points) and 15 s (bands at 14 k-points) on 16 vCPUs (Intel Xeon).", "Together these used 23 vCPU-minutes."]}}